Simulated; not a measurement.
{"formula": "PuPdPH", "space_group": "P-6m2", "property": "relaxed structure and formation energy", "method": {"name": "r²SCAN", "program": "dft", "known_error": "On compounds of Pa to Cm in our tests, with or without rVV10, it missed over 50 measured formation enthalpies by 0.07 to 0.08 eV per atom and 147 volumes by 2.2% on average."}, "notes": ["A learned potential took the relaxation's first steps, and DFT finished it. No distortion of lower symmetry was looked for, except any that an order of spins or orbitals brings, so the crystal may be unstable against one.", "The values with spin–orbit coupling rest on a further run, with no atom moved and the spins started along c. All the others leave it out. With Pa to Cm we haven't tested the coupling's effect on the formation energy against measurement, and it can differ much between functionals and between programs.", "The hull is built from a list of measured and predicted phases of these elements, in the same method. Most of those were relaxed by a learned potential and then loosely by DFT, which in a few left the potential's cell as it was.", "In our tests the cohesive energies of 22 transition metals missed by 0.4 eV per atom on average, and a compound carries its elements' errors in proportion.", "In our tests the cohesive energies of Th to Cm missed by up to 1 eV per atom.", "The density takes Pu's mass number as 244.", "The states at the Fermi level are averaged over about 0.1 eV.", "The formation energy leaves out zero-point energy, which matters with so much hydrogen.", "Our list of phases has no other structure of this formula, so none was compared.", "A partly filled 5f shell has several states in r²SCAN, and a calculation can end in one that is up to 0.1 eV per atom above the lowest, with another gap and another ranking of the magnetic orders. In our tests, r²SCAN's volumes for metals with moments on plutonium ran from 6% too small to 10% too large.", "The moments on plutonium are the spins alone, without the orbital moment, which opposes the spin and is usually as large or larger. The real moments on plutonium, and their order, may be quite different, and in many such metals they vanish. With five 5f electrons plutonium's real moment is about 1 μB at most, and with six it is zero, so a larger spin here doesn't mean a larger real moment.", "Plutonium has no stable isotope, so this crystal is radioactive.", "DFT can miss strong correlation in the 5f bands of plutonium, so the real states at the Fermi level may be quite different.", "r²SCAN can give a metal moments that are too large, or that the real one lacks, and can choose the wrong order."], "structure": {"cell": {"a": 4.208, "c": 3.923}, "sites": [["Pu", "1a", 0, 0, 0], ["Pd", "1d", "1/3", "2/3", 0.5], ["P", "1f", "2/3", "1/3", 0.5], ["H", "1c", "1/3", "2/3", 0]], "relaxed_in": "r²SCAN", "before_relaxation": {"source": "a calculated one from the Alexandria database", "space_group": "P-6m2", "cell": {"a": 4.218, "c": 3.862}, "sites": [["Pu", "1a", 0, 0, 0], ["Pd", "1d", "1/3", "2/3", 0.5], ["P", "1f", "2/3", "1/3", 0.5], ["H", "1c", "1/3", "2/3", 0]]}}, "values": {"formation_energy_eV_per_atom": -0.905, "energy_above_hull_meV_per_atom": 0, "cohesive_energy_eV_per_atom": 4.17, "band_gap_eV": 0.0, "states_at_fermi_level_per_eV_per_atom": 0.75, "unenhanced_sommerfeld_coefficient_mJ_per_K2_per_mol_of_atoms": 1.77, "density_g_per_cm3": 10.56, "volume_Å3_per_atom": 15.04, "magnetic_order": "ferrimagnetic", "kind_of_order_is_decided_in_this_method": true, "net_moment_μB_per_formula_unit": 0.12, "formation_energy_with_spin_orbit_eV_per_atom": -0.896, "band_gap_with_spin_orbit_eV": 0.0, "states_at_fermi_level_with_spin_orbit_per_eV_per_atom": 0.74, "dimensions_of_bonding": 3, "is_polar": false, "nearest_neighbours_Å": {"Pd–H": 1.96, "Pd–P": 2.43, "Pu–H": 2.43}, "neighbours": {"Pu": "3 H at 2.43 Å, 6 Pd at 3.12 Å and 6 P at 3.12 Å", "Pd": "2 H at 1.96 Å (180° apart), 3 P at 2.43 Å and 6 Pu at 3.12 Å", "P": "3 Pd at 2.43 Å and 6 Pu at 3.12 Å", "H": "2 Pd at 1.96 Å (180° apart) and 3 Pu at 2.43 Å"}, "shortest_distances_of_other_pairs_Å": {"Pu–Pu": 3.92, "Pd–Pd": 3.92}, "lowest_mixture_of_other_formulas": [{"formula": "PuPdP", "space_group": "P6_3/mmc", "share_of_atoms": 0.75, "formation_energy_eV_per_atom": -1.195, "structure_is_by_analogy": true}, {"formula": "H2", "share_of_atoms": 0.25}], "energy_above_that_mixture_meV_per_atom": -9}, "notes_on_the_results": {"notes": ["Through its 6 P and 3 H, Pu shares faces with 8 Pu and 6 Pd, and corners with 12 Pu and 6 Pd. Through its 3 P and 2 H, Pd shares faces with 6 Pu, and corners with 6 Pu and 8 Pd (Pd–H/P–Pd 120 to 180°).", "The formation energy is relative to distorted δ-Pu (not its usual form, antiferromagnetic in r²SCAN, unlike the real metal), fcc Pd (ferromagnetic in r²SCAN, unlike the real metal; the moments lower that metal by about 10 meV per Pd atom), black P (measured enthalpies usually start from red P or else from white P, which lies higher) and H₂ molecules.", "In its magnetic order, a distortion shifts atoms by up to 0.05 Å, which is averaged out in the structure that is given. Before that averaging, half of Pu has 3 H (1 at 2.39, 1 at 2.41 and 1 at 2.46 Å) and half has 3 H (2 at 2.43 and 1 at 2.45 Å)."]}, "run_times": {"relaxation_and_ground_state": ["The learned potential PET-OMat, first guess at the structure, which DFT may not use (4 atoms): 9 s on 4 vCPUs (AMD EPYC).", "r²SCAN single point, 6 runs (spin-polarised): from 11 s (4 atoms, 6×6×6 k-mesh) to 62 s (8 atoms, 500 k-points, light settings) on 4 vCPUs (Intel Xeon), summing to 3.8 min.", "r²SCAN single point, 4 runs (spin-polarised): from 35 s (8 atoms, 720 k-points) to 10 min (16 atoms, 360 k-points, light settings) on 16 vCPUs (Intel Xeon), summing to 16 min.", "r²SCAN relaxation (4 atoms, 810 k-points, spin-polarised, 7 steps): 1.9 min on 4 vCPUs (Intel Xeon).", "r²SCAN relaxation, 7 runs (spin-polarised): from 90 s (4 atoms, 4,352 k-points, 5 steps) to 12 min (16 atoms, 168 k-points, 7 steps) on 16 vCPUs (Intel Xeon), summing to 43 min.", "r²SCAN single point with band energies, 2 runs (16 atoms, 360 k-points, bands at 166 k-points, spin-polarised): 4.5 to 5.7 min each on 16 vCPUs (Intel Xeon).", "r²SCAN single point with density of states (16 atoms, 108 k-points, 864-point k-mesh for the density of states, spin-polarised): 2.7 min on 16 vCPUs (Intel Xeon).", "r²SCAN+SOC single point with density of states (16 atoms, 108 k-points, 864-point k-mesh for the density of states): 47 min on 16 vCPUs (Intel Xeon).", "Together these used 32 vCPU-hours."]}}